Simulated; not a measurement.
{"formula": "CaTiTa(PO4)3", "space_group": "R3c", "property": "effective masses", "method": {"name": "r²SCAN+U without spin–orbit coupling or phonons, as the bare bands' conductivity masses, averaged over each edge's carriers at 300 K", "program": "The DFT code and BoltzTraP2 26.3.1"}, "notes": ["A carrier's mass is the harmonic mean over directions.", "The distance to the next band is the least at one k-point, among the states within 0.1 eV of the edge.", "The masses are averaged over magnetic domains.", "Spin–orbit coupling on its heavy atoms can change the masses markedly.", "The moments are held in their order, which a real crystal may have lost at 300 K. Another order, even of nearly the same energy, can halve or double a heavy mass.", "These masses can depend strongly on the U, and with the same U two codes differed by a quarter in one of our tests. Real carriers in such a crystal may hop as small polarons, which are left out.", "The remaining notes are on the crystal's structure and ground state.", "The magnetic orders were compared without spin–orbit coupling, which is strong on Ta, and can change which is lowest.", "r²SCAN+U can choose the wrong magnetic order, or give one to a crystal that really has none."], "caution": "Some of these results are doubtful; see the notes after them.", "values": {"electron_mass_mₑ": 13, "electron_masses_by_direction_mₑ": {"in the ab plane": 12, "along c": 16}, "electron_density_of_states_mass_mₑ": 15, "effective_density_of_conduction_states_at_300_K_per_cm3": 1.5e+21, "distance_to_the_next_conduction_band_of_its_spin_eV": 0.0, "hole_mass_mₑ": 16, "hole_masses_by_direction_mₑ": {"in the ab plane": 18, "along c": 12}, "hole_density_of_states_mass_mₑ": 10, "effective_density_of_valence_states_at_300_K_per_cm3": 8.3e+20, "distance_to_the_next_valence_band_of_its_spin_eV": 0.0}, "structure": {"cell": {"a": 8.803, "c": 21.59}, "sites": [["Ca", "6a", 0, 0, -0.0009], ["Ti", "6a", 0, 0, 0.1435], ["Ta", "6a", 0, 0, 0.3521], ["P", "18b", 0.0026, 0.2937, 0.2467], ["O", "18b", 0.0072, 0.1993, 0.189], ["O", "18b", 0.0212, 0.1901, 0.9145], ["O", "18b", 0.14, 0.4645, 0.9734], ["O", "18b", 0.1642, 0.4774, 0.247]], "relaxed_in": "r²SCAN+U (U = 1.4 eV on Ti)", "starting_structure": "a calculated one from the Materials Project"}, "ground_state": {"method": "r²SCAN+U", "program": "dft", "energy_above_hull_meV_per_atom": 65, "magnetic_order": "antiferromagnetic"}, "notes_on_the_results": {"notes": ["Two bands of one spin meet at the conduction bottom, to within 5 meV.", "The gap of these bands, 0.87 eV, is well under HSE06's, 2.04, but HSE06 can overstate the gaps of such compounds, so either may be the nearer.", "The magnetic cell is twice as large as the crystal's primitive cell. That folds the bands, so the next band can be the same one, brought from another wavevector.", "The remaining notes are on the crystal's structure and ground state.", "The crystal has moments on Ta, which has no U, and in our tests on such compounds the gap in r²SCAN+U was typically a third of HSE06's."], "on_the_method": {"known_error": "We have no test on magnets or on bands as narrow as its electrons' and holes', whose masses depend strongly on the functional and the U, and whose real carriers often hop as small polarons."}}, "run_times": {"this_property": ["r²SCAN+U single point with band energies, 5 runs (72 atoms, 54 k-points, spin-polarised): from 2.4 min (bands at 22 k-points) to 20 min (bands at 320 k-points) on 16 vCPUs (AMD EPYC), summing to 57 min.", "BoltzTraP2, band interpolation and Boltzmann transport (72 atoms, 20 bands, 291 irreducible k-points): 5 s on 4 vCPUs (AMD EPYC).", "Together these used 15 vCPU-hours."]}}